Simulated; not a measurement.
{"formula": "Cs2MoBrCl5", "space_group": "I4mm", "property": "refractive index and optical absorption", "method": {"name": "r²SCAN+U+rVV10 by independent particles, moved to HSE06's gap, without excitons, local fields, phonons or spin–orbit coupling", "program": "dft", "known_error": "We have no test on magnets, and in our tests on 54 other crystals with direct gaps over 1.2 eV, it missed the refractive index measured below the gap by 3% on average."}, "notes": ["In a magnet one shift for all transitions is crude, and those within an ion's own shell, which colour many such crystals, are missing.", "The onsets share the error of HSE06's gap. In our one test on a magnet of a 4d or 5d metal HSE06's gap was about 2 eV wider than the measured one, and in 44 magnetic insulators of 3d metals it missed by 0.7 eV on average.", "The remaining notes are on the crystal's structure and ground state.", "r²SCAN+U+rVV10 can choose the wrong magnetic order, or give one to a crystal that really has none."], "caution": "Some of these results are doubtful; see the notes after them.", "values": {"refractive_index_at_long_wavelengths": 1.92, "electronic_permittivity": 3.68, "refractive_index_at_589_nm": 2.03, "refractive_index_at_589_nm_by_polarisation": {"across c": 2.07, "along c": 1.94}, "birefringence_at_long_wavelengths": 0.057, "birefringence_at_589_nm": 0.128, "abbe_number": null, "onset_of_direct_absorption_at_1_per_μm_eV": 2.52, "onset_above_band_gap_eV": 1.03, "onset_of_direct_absorption_at_10_per_μm_eV": 2.87, "direct_absorption_at_589_nm_per_μm": 0.024, "efficiency_of_an_ideal_solar_cell_0.5_μm_thick_by_direct_absorption_percent": 7.1}, "structure": {"cell": {"a": 7.219, "c": 10.492}, "sites": [["Cs", "4b", 0, 0.5, 0], ["Mo", "2a", 0, 0, 0.2505], ["Br", "2a", 0, 0, 0.0036], ["Cl", "2a", 0, 0, 0.4831], ["Cl", "8c", 0.2338, 0.2338, 0.2499]], "relaxed_in": "r²SCAN+U+rVV10 (U = 2.7 eV on Mo)", "starting_structure": "a calculated one from the Alexandria database"}, "ground_state": {"method": "r²SCAN+U+rVV10", "program": "dft", "energy_above_hull_meV_per_atom": 1, "magnetic_order": "antiferromagnetic"}, "notes_on_the_results": {"notes": ["Every transition is moved up by 0.29 eV, which makes the least direct gap 1.49 eV, as in HSE06. That is also its band gap.", "The transition across r²SCAN+U+rVV10's least direct gap is forbidden or nearly so: its Kane energy 2|p|²/m is under 0.01 eV. The first transition at that point whose mean Kane energy is 1 eV or more lies 1.37 eV higher.", "Direct absorption that is under 1 per μm, but can still matter in a thick piece, begins at the least direct gap of 1.49 eV.", "Some polarisation reaches 1 per μm at 2.46 eV, and at 3.80 eV all of them do, a spread of 1.35 eV. By axis, it is first reached at 2.46 eV across c and 3.80 eV along c. In between, the strongest absorption falls back to 0.74 per μm, at 2.78 eV.", "Up to 8 eV, the mean ε₂, smoothed by 0.1 eV, has 6 peaks, of which the lowest in energy and the most prominent are 1.8 at 3.0 eV, 3.5 at 5.4 eV, 2.5 at 6.6 eV and 2.1 at 7.4 eV.", "Light of 589 nm lies above the direct gap, so the index there is the real part of a complex one, which we haven't tested and which can change fast with the wavelength. The mean index rises by 0.1452 from 656 to 486 nm, for an Abbe number of 7.1, which doesn't count, since the crystal absorbs at or near those wavelengths.", "Sunlight (AM1.5G) offers 29.3 mA/cm² above the band gap of 1.49 eV, of which a film 500 nm thick on a mirror, with no reflection at its front, absorbs 6.7. With only the radiative loss of a perfect absorber with that gap, a film's efficiency would be 7.1%.", "The remaining notes are on the crystal's structure and ground state.", "The gap in r²SCAN+U+rVV10 may be too narrow, but a U on Mo or W can also open a gap in a crystal that is really a metal."]}, "run_times": {"this_property": ["HSE06 single point with band energies (18 atoms, 18 k-points, bands at 6 k-points, spin-polarised): 1.9 min on 16 vCPUs (Intel Xeon).", "HSE06 single point with band energies (18 atoms, 18 k-points, bands at 6 k-points, spin-polarised): 62 s on 32 vCPUs (Intel Xeon).", "PBEsol+U single point, 2 runs (18 atoms, 4 k-points, spin-polarised): 11 to 14 s each on 4 vCPUs.", "PBEsol+U search for the lowest filling of the orbitals (18 atoms, 4 k-points, spin-polarised, light settings): 57 s on 4 vCPUs (Intel Xeon).", "r²SCAN+U+rVV10 single point with independent-particle optics (18 atoms, 72 k-points, 36-point k-mesh for the optics, 180 bands, k·p interpolation between the k-points, spin-polarised): 68 s on 16 vCPUs (AMD EPYC).", "r²SCAN+U+rVV10 single point with independent-particle optics (18 atoms, 72 k-points, 1 k-point for the optics, 39 empty bands, spin-polarised): 1.7 min on 16 vCPUs (Intel Xeon).", "Together these used 1.9 vCPU-hours."]}}